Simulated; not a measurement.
{"formula": "Y7BiP5", "space_group": "Cmcm", "property": "relaxed structure and formation energy", "method": {"name": "r²SCAN+rVV10", "program": "dft", "known_error": "On compounds with a large volume per atom in our tests, it missed measured formation enthalpies by 0.06 eV per atom and volumes by 1.7% on average. Its competing phases and elements may have used any of our builds. Put on one zero, their energies agreed within 0.13 meV per atom in nine of ten, but about one magnetic run in fifty ended in another state."}, "notes": ["A learned potential took the relaxation's first steps, and DFT finished it. No distortion of lower symmetry was looked for, except any that an order of spins or orbitals brings, so the crystal may be unstable against one.", "The values with spin–orbit coupling rest on a further run, with no atom moved and the spins started along c. All the others leave it out.", "The hull is built from a list of measured and predicted phases of these elements, in the same method. Most of those were relaxed by a learned potential and then loosely by DFT, which in a few left the potential's cell as it was.", "In our tests the cohesive energies of 22 transition metals missed by 0.4 eV per atom on average, and a compound carries its elements' errors in proportion.", "Without spin–orbit coupling, which lowers free atoms of Tl, Pb, Bi and Po, the cohesive energy is too high.", "The states at the Fermi level are averaged over about 0.1 eV.", "A label such as Y1 counts that element's sites, in the structure's order.", "Our list of phases has no other structure of this formula, so none was compared."], "caution": "Some of these results are doubtful; see the notes after them.", "values": {"formation_energy_eV_per_atom": -1.663, "energy_above_hull_meV_per_atom": 0, "cohesive_energy_eV_per_atom": 5.56, "band_gap_eV": 0.0, "states_at_fermi_level_per_eV_per_atom": 0.29, "unenhanced_sommerfeld_coefficient_mJ_per_K2_per_mol_of_atoms": 0.69, "density_g_per_cm3": 5.12, "volume_Å3_per_atom": 24.62, "magnetic_order": "antiferromagnetic", "kind_of_order_is_decided_in_this_method": true, "net_moment_μB_per_formula_unit": 0.0, "formation_energy_with_spin_orbit_eV_per_atom": -1.659, "band_gap_with_spin_orbit_eV": 0.0, "states_at_fermi_level_with_spin_orbit_per_eV_per_atom": 0.29, "dimensions_of_bonding": 3, "is_polar": false, "nearest_neighbours_Å": {"Y–P": 2.69, "Y–Bi": 3.1}, "neighbours": {"Y1": "2 P at 2.72 Å (142° apart) and 2 Bi at 3.10 Å [YP₂Bi₂, with angles of 82, 104 and 142°]", "Y2": "5 P (1 at 2.75, 2 at 2.82 and 2 at 2.84 Å) and 1 Bi at 3.78 Å [YP₅ square pyramid]", "Y3": "3 P (1 at 2.69 and 2 at 2.76 Å) and 2 Bi at 3.22 Å [YP₃, with angles of 95°]", "Y4": "6 P at 2.81 to 2.86 Å [YP₆ octahedron]", "Bi": "8 Y (2 at 3.10, 4 at 3.22 and 2 at 3.78 Å) [1 more Y at 4.28 Å]", "P1, P2 and P3": "6 Y at 2.69 to 2.86 Å"}, "shortest_distances_of_other_pairs_Å": {"Y–Y": 3.76}, "lowest_mixture_of_other_formulas": [{"formula": "Y6BiP4", "space_group": "Cmcm", "share_of_atoms": 0.846, "formation_energy_eV_per_atom": -1.618, "structure_is_from": "Alexandria"}, {"formula": "YP", "space_group": "Fm-3m", "share_of_atoms": 0.154, "formation_energy_eV_per_atom": -1.885, "structure_is_from": "the Materials Project"}], "energy_above_that_mixture_meV_per_atom": -4}, "structure": {"cell": {"a": 4.059, "b": 13.247, "c": 23.809}, "sites": [["Y", "4c", 0, 0.4745, 0.25], ["Y", "8f", 0, 0.0917, 0.6038], ["Y", "8f", 0, 0.173, 0.171], ["Y", "8f", 0, 0.3641, 0.5343], ["Bi", "4c", 0, 0.7977, 0.25], ["P", "4a", 0, 0, 0], ["P", "8f", 0, 0.2722, 0.0722], ["P", "8f", 0, 0.4583, 0.642]], "relaxed_in": "r²SCAN+rVV10", "before_relaxation": {"source": "a guess, made by putting other elements into another crystal's structure, and relaxing or resizing it with learned potentials", "space_group": "Cmcm", "cell": {"a": 4.096, "b": 13.323, "c": 24.03}, "sites": [["Y", "4c", 0, 0.4792, 0.25], ["Y", "8f", 0, 0.09, 0.605], ["Y", "8f", 0, 0.1716, 0.1723], ["Y", "8f", 0, 0.363, 0.5351], ["Bi", "4c", 0, 0.799, 0.25], ["P", "4a", 0, 0, 0], ["P", "8f", 0, 0.2732, 0.0724], ["P", "8f", 0, 0.4575, 0.6407]]}}, "notes_on_the_results": {"notes": ["Through its 2 to 6 P, each Y shares edges with 0 to 12 Y, and corners with 6 to 10 Y (Y–P–Y 88 to 180°). That count leaves out Bi.", "The formation energy is relative to hcp Y (ferromagnetic in r²SCAN+rVV10, unlike the real metal; the moments lower that metal by about 40 meV per Y atom), rhombohedral Bi and black P (measured enthalpies usually start from red P or else from white P, which lies higher).", "The relaxed crystal is itself among the listed phases, one built by analogy with a form of La₇BiP₅.", "DFT often gives a metal weak moments that the real one lacks, so this one's may not be real."]}, "run_times": {"relaxation_and_ground_state": ["The learned potential PET-MAD, first guess at the structure, which DFT may not use (26 atoms): 7 s on 4 vCPUs (AMD EPYC).", "r²SCAN+rVV10 single point, 11 runs: from 11 s (26 atoms, 48 k-points, light settings) to 2.2 min (52 atoms, 80 k-points, spin-polarised) on 16 vCPUs (Intel Xeon), summing to 8.6 min.", "r²SCAN+rVV10 relaxation, 6 runs: from 36 s (26 atoms, 54 k-points, 6 steps) to 5.7 min (52 atoms, 30 k-points, spin-polarised, 7 steps) on 16 vCPUs (Intel Xeon), summing to 16 min.", "r²SCAN+rVV10 single point with band energies (52 atoms, 80 k-points, bands at 60 k-points, spin-polarised): 2.0 min on 16 vCPUs (AMD EPYC).", "r²SCAN+rVV10 single point with density of states (52 atoms, 24 k-points, 192-point k-mesh for the density of states, spin-polarised): 1.8 min on 16 vCPUs (Intel Xeon).", "r²SCAN+rVV10+SOC single point with density of states (52 atoms, 24 k-points, 192-point k-mesh for the density of states): 8.5 min on 16 vCPUs (Intel Xeon).", "Together these used 9.8 vCPU-hours."]}}